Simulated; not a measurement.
{"formula": "Na3Sr2YbSb2As", "space_group": "Amm2", "property": "effective masses", "method": {"name": "r²SCAN+rVV10 without spin–orbit coupling or phonons, as the bare bands' conductivity masses, averaged over each edge's carriers at 300 K", "program": "The DFT code and BoltzTraP2 26.3.1"}, "notes": ["A carrier's mass is the harmonic mean over directions.", "The distance to the next band is the least at one k-point, among the states within 0.1 eV of the edge.", "A density-of-states mass gives the effective density of states at 300 K, and can lie under the conductivity mass where a band isn't parabolic.", "Spin–orbit coupling on its heavy atoms can change the masses markedly.", "Values are capped at 50 mₑ. A heavier mass is only rough, and the interpolation's noise can make it far too light.", "The remaining notes are on the crystal's structure and ground state.", "r²SCAN binds trivalent Yb too weakly, by about 0.6 eV for each Yb atom beyond its usual error, and divalent YbCl₂ by 0.4, in our tests against measurement.", "r²SCAN puts ytterbium's filled 4f states too high, so the real gap may be much wider than r²SCAN's.", "With spin–orbit coupling a gap in r²SCAN+rVV10 is usually too narrow, so it needn't be nearer the real one than the gap without."], "caution": "Some of these results are doubtful; see the notes after them.", "structure": {"cell": {"a": 4.687, "b": 13.68, "c": 8.057}, "sites": [["Na", "2a", 0, 0, 0], ["Na", "4d", 0, 0.1174, 0.3492], ["Sr", "4e", 0.5, 0.2026, 0.0257], ["Yb", "2b", 0.5, 0, 0.6246], ["Sb", "4d", 0, 0.16, 0.7268], ["As", "2b", 0.5, 0, 0.2449]], "relaxed_in": "r²SCAN+rVV10", "starting_structure": "a calculated one from the Open Quantum Materials Database"}, "values": {"electron_mass_mₑ": 0.26, "electron_masses_by_direction_mₑ": {"along a": 0.11, "along b": 0.92, "along c": 1.1}, "electron_density_of_states_mass_mₑ": 0.46, "effective_density_of_conduction_states_at_300_K_per_cm3": 7.7e+18, "conduction_bottom_at": "Γ", "distance_to_the_next_conduction_band_eV": 0.19, "hole_mass_mₑ": "over 50", "hole_masses_by_direction_mₑ": {"along a": 25, "along b": "over 50", "along c": "over 50"}, "hole_density_of_states_mass_mₑ": 30, "effective_density_of_valence_states_at_300_K_per_cm3": 4.1e+21, "valence_top_at": "Γ", "distance_to_the_next_valence_band_eV": 0.0}, "ground_state": {"method": "r²SCAN+rVV10", "program": "dft", "energy_above_hull_meV_per_atom": 61, "magnetic_order": "none"}, "notes_on_the_results": {"notes": ["Holes, whose edge lies at Γ: 25.4 mₑ along a, 790 along b and 940 along c, with a harmonic mean of 72. Their density-of-states mass, with all bands and valleys, is 29.7 mₑ. At the edge's own wavevector, the next band lies 0.04 eV lower. Among the states within 0.1 eV of the edge, that vertical distance falls to zero.", "The gap of these bands, 0.16 eV, is well under HSE06's, 1.55, so a light band's mass is probably too light.", "r²SCAN+rVV10 puts ytterbium's filled 4f states too high, so the holes here may be theirs where a real crystal's aren't.", "The remaining notes are on the crystal's structure and ground state.", "Spin–orbit coupling takes the ground state's density of states at the Fermi level from 0.00 to 1.73 per eV per atom."], "on_the_method": {"known_error": "We have no test on bands as narrow as its holes', whose masses depend strongly on the functional, and whose real carriers often hop as small polarons."}}, "run_times": {"this_property": ["r²SCAN+rVV10 single point with band energies (9 atoms, 96 k-points, bands at 42 k-points): 52 s on 4 vCPUs (Intel Xeon).", "r²SCAN+rVV10 single point with band energies, 5 runs (9 atoms, 96 k-points): from 23 s (bands at 250 k-points) to 50 s (bands at 320 k-points) on 16 vCPUs (Intel Xeon), summing to 3.1 min.", "BoltzTraP2, band interpolation and Boltzmann transport (9 atoms, 9 bands, 575 irreducible k-points): 15 s on 4 vCPUs (Intel Xeon).", "Together these used 55 vCPU-minutes."]}}